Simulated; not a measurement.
{"formula": "SrAu3Sb", "space_group": "Cmcm", "property": "orbital make-up of the electronic states", "method": {"name": "r²SCAN+rVV10, with Löwdin's projections of the states", "program": "our DFT code", "known_error": "In our tests on 61 crystals, our DFT code and VASP agreed within 0.05 eV on a centre and 1 point on a share nine times in ten, but another choice of orbitals often changes a share by 10 to 60% of itself, and typically moves a centre by 0.1 eV, or by 0.3 for an early metal's d and 0.7 for a metal's p."}, "notes": ["Our DFT code projects the states on free atoms' orbitals, made orthogonal by Löwdin's method, and our own script averages over energy, so counts and shares are approximate.", "A shell's centre is the mean energy of the middle 80% of its filled states, over all its element's atoms, and its marks are the means around their 10% and 90% points. Its count includes its share of the bonds, so a formally empty shell has one too.", "Energies are from the Fermi level, and states are counted down to −12 eV, or −17 for Sb 5s and Sb 5p. A shell may have gaps between its marks, so its centre is a mean and needn't be a level. Weight in a distant band can pull a mark far out, and the centre too.", "Densities of states are of both spins, and are converged to about 5%, except beside narrow peaks and in dips. Those at the Fermi level are averaged over about 0.1 eV, so beside a steep edge they take in its tail.", "The rest of the states lies in shells that aren't named, such as most elements' outer s, or in no orbital, as between the atoms. Most metals' empty p shells aren't projected on, so their neighbours' counts and shares take in part of that weight.", "The empty d shell of Sr is projected on for the shares, and not for the counts.", "The d shell of Sr is wide enough to take in part of the neighbours' states, so its weight at the Fermi level can be too high.", "These states are calculated without spin–orbit coupling, which would split Au 5d and Sb 5p."], "structure": {"cell": {"a": 6.564, "b": 11.1, "c": 6.563}, "sites": [["Sr", "4c", 0, 0.2501, 0.25], ["Au", "4c", 0, 0.8399, 0.25], ["Au", "8e", 0.2111, 0, 0], ["Sb", "4c", 0, 0.606, 0.25]], "relaxed_in": "r²SCAN+rVV10", "starting_structure": "a calculated one from the Alexandria database"}, "values": {"filled_shells": {"Au 5d": {"electrons_per_atom": 9.8, "centre_eV": -4.56, "lower_mark_eV": -6.0, "upper_mark_eV": -2.9}, "Sb 5s": {"electrons_per_atom": 1.8, "centre_eV": -9.68, "lower_mark_eV": -11.0, "upper_mark_eV": -2.5}, "Sb 5p": {"electrons_per_atom": 4.0, "centre_eV": -3.4, "lower_mark_eV": -6.3, "upper_mark_eV": -0.4}}, "states_at_the_fermi_level_per_eV_per_atom": 0.35, "mean_states_per_eV_per_atom_in_ranges_from_the_fermi_level": {"−1.5 to 0 eV": 0.43, "−0.3 to 0 eV": 0.41, "0 to 0.3 eV": 0.3, "0 to 1.5 eV": 0.33}, "shares_at_the_fermi_level_percent": {"Sb 5p": 36, "Sr 4d": 20, "Au 5d": 19, "Sb 5s": 2, "the rest": 23}, "states_at_the_fermi_level_per_eV_per_atom_of_its_element": {"Sr 4d": 0.36, "Au 5d": 0.11, "Sb 5s": 0.037, "Sb 5p": 0.62}}, "ground_state": {"method": "r²SCAN+rVV10", "program": "our DFT code", "energy_above_hull_meV_per_atom": 78, "magnetic_order": "none"}, "notes_on_the_results": {"notes": ["Within 1.5 eV of the Fermi level the density of states, per eV and atom and averaged over about 0.1 eV, is highest (0.50) at −0.55 eV. Within 1.5 eV of the Fermi level it is lowest (0.27) at +0.30 eV."]}, "run_times": {"this_property": ["Our DFT code, r²SCAN+rVV10 single point with density of states, 2 runs (10 atoms, 294 k-points, 1,440-point k-mesh for the density of states): 36 to 62 s each on 16 vCPUs.", "Of these, the runs added for the analysis of the shells (methods run: r²SCAN+rVV10) used 17 vCPU-minutes.", "Of these, the runs added for the analysis of the Fermi level (methods run: r²SCAN+rVV10) used 9.6 vCPU-minutes.", "A calculation may also rest on runs that weren't added for it."]}}